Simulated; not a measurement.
{"formula": "Ba3MgSb2O9", "space_group": "P6_3/mmc", "property": "the electronic and static permittivities, Born charges and optical vibrations at Γ", "method": {"name": "the dielectric response, starting from the crystal as relaxed in B3LYP", "program": "our DFT code", "run_in": "B3LYP", "by_quantity": ["birefringence: B3LYP, of the electrons alone, at long wavelengths; in size", "refractive index: B3LYP, of the electrons alone, at long wavelengths"], "in_general": "Perturbation theory gives the electronic permittivity and, except in most magnets, the Born charges. Where it can't take the ground state's functional, another stands in. Harmonic vibrations give the ions' part. Against measurements, r²SCAN's electronic permittivity was typically 5% off (HSE06's 2%), at worst 31% high or 66% low, and the top frequency 3%. Across 120 crystals, r²SCAN's static permittivity was typically 4% off below 20, and 21% above. Our DFT code gives the electrons' response and force constants. A repeat uses VASP. Our own scripts take slopes where runs give only forces or Berry phases, impose symmetry and sum rules, find the modes, and apply Gonze and Lee's formulas.", "caveats": ["Our DFT code calculated the response to a field and the vibrations at Γ by perturbation theory in B3LYP, for the relaxed crystal. The force constants come from a coarser k-mesh than usual, and are corrected by the change that r²SCAN shows between the two. The field's k-mesh was a little too coarse. So the response is corrected by two thirds of the change that r²SCAN shows from that mesh to a converged one, since HSE06's electronic permittivity changed by about that share in our tests.", "Those differ slightly, which adds to the error of any difference between the runs, and can by itself fail a check."]}, "values": {"electronic_permittivity": 3.53, "static_permittivity": 20.8, "refractive_index": 1.879, "birefringence": 0.033, "lowest_optical_vibration_at_Γ_in_cm⁻¹": 34, "highest_vibration_at_Γ_without_the_longitudinal_shift_in_cm⁻¹": 748, "highest_vibration_at_Γ_with_the_longitudinal_shift_in_cm⁻¹": 748}, "structure": {"cell": {"a": 5.919, "c": 14.607}, "sites": [["Ba", "2b", 0, 0, 0.25], ["Ba", "4f", "1/3", "2/3", 0.089], ["Mg", "2a", 0, 0, 0], ["Sb", "4f", "1/3", "2/3", 0.6512], ["O", "6h", 0.5199, 0.0398, 0.25], ["O", "12k", 0.17, 0.34, 0.5842]], "relaxed_in": "B3LYP", "starting_structure": "a measured one from the Crystallography Open Database"}, "notes_on_the_results": {"notes": ["Our DFT code calculated the response to a field and the vibrations at Γ by perturbation theory in B3LYP, for the relaxed crystal. The force constants come from a coarser k-mesh than usual, and are corrected by the change that r²SCAN shows between the two. The field's k-mesh was a little too coarse. So the response is corrected by two thirds of the change that r²SCAN shows from that mesh to a converged one, since HSE06's electronic permittivity changed by about that share in our tests. Uncorrected, its mean is 3.51.", "Electronic permittivity ε∞, with the ions held: 3.49 in the plane of a and b and 3.61 along c, with a mean of 3.53. Well below the gap and above the vibrations, the mean gives a refractive index of 1.879, and the birefringence is 0.033, with the higher index for a field along c.", "Born charges in e, as means over directions: Ba1 +2.67 (principal values +2.39, +2.82 and +2.82), Ba2 +2.79, Mg +2.62, Sb +4.03 (principal values +3.73, +3.73 and +4.64), O1 −2.06 (principal values −2.37, −2.11 and −1.71), O2 −2.12 (principal values −2.62, −1.89 and −1.87).", "Static permittivity, with the ions free and the cell held: 18.6 in the plane of a and b and 25.3 along c, with a mean of 20.8. Of the 17.3 that the ions add to the mean, 5.45 comes from the vibration at 112 cm⁻¹ (kinetic energy 56% Ba, 22% O and 20% Sb), 5.01 from that at 85 cm⁻¹ (49% Ba, 27% Sb and 23% O) and 1.90 from that at 99 cm⁻¹ (91% Ba). The polar vibrations' mean frequency, weighted by what each adds and taken over inverse squares, is 112 cm⁻¹.", "Optical vibrations at Γ, without the longitudinal shift, run from 34 to 748 cm⁻¹, and number 87. The lowest one's kinetic energy is 63% O, 23% Sb and 15% Ba, and the highest one's 94% O. With the field that a long polar wave brings, the polar vibrations reach 724 cm⁻¹ at most, so the highest frequency is still the 748 of one that isn't polar."]}, "run_times": {"this_calculation": ["Our DFT code, B3LYP DFPT Γ-point phonons with their ground state (30 atoms, 18 k-points): 25 min on 32 vCPUs (Intel Xeon).", "Our DFT code, r²SCAN DFPT Γ-point phonons with their ground state, 2 runs (30 atoms): 42 s (32 k-points) and 69 s (18 k-points) on 16 vCPUs (AMD EPYC).", "Our DFT code, B3LYP single point (30 atoms, 9 k-points): 12 s on 16 vCPUs (AMD EPYC).", "Our DFT code, B3LYP DFPT permittivity and Born charges with their ground state (30 atoms, 9 k-points): 4.9 min on 16 vCPUs (AMD EPYC).", "Our DFT code, r²SCAN DFPT permittivity and Born charges with their ground state (30 atoms, 9 k-points): 83 s on 16 vCPUs (Intel Xeon).", "Our DFT code, r²SCAN DFPT permittivity and Born charges with their ground state (30 atoms, 32 k-points, 32-point k-mesh for the density and further k-points of its own for the field's response): 30 s on 16 vCPUs (Intel Xeon).", "Together these used 16 vCPU-hours."]}}